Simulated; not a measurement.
{"formula": "BaMgBiH", "space_group": "P3m1", "property": "band gap", "method": {"name": "HSE06, without phonons or spin–orbit coupling, but for the values that name the coupling", "program": "dft", "known_error": "In our tests on 56 compounds of Tl, Pb or Bi, HSE06 without spin–orbit coupling missed the measured gap by 0.5 eV on average, and was usually too wide."}, "notes": ["The change that spin–orbit coupling makes to the gap is from HSE06 made self-consistent with it.", "In our tests on 16 gaps under 4 eV, HSE06 with the coupling was 0.2 eV narrower than measured on average, and it can be 1 eV narrower in an ionic crystal."], "structure": {"cell": {"a": 4.815, "c": 5.253}, "sites": [["Ba", "1a", 0, 0, 0], ["Mg", "1b", "1/3", "2/3", 0.4356], ["Bi", "1c", "2/3", "1/3", 0.5464], ["H", "1b", "1/3", "2/3", 0.0745]], "relaxed_in": "r²SCAN+rVV10", "starting_structure": "a calculated one from the Alexandria database"}, "values": {"band_gap_eV": 2.0, "gap_type": "indirect", "valence_top_at": "A", "conduction_bottom_at": "Γ", "least_direct_gap_eV": 2.28, "least_direct_gap_at": "Γ", "band_gap_with_spin_orbit_eV": 1.47, "least_direct_gap_with_spin_orbit_eV": 1.8}, "ground_state": {"method": "r²SCAN+rVV10", "program": "dft", "energy_above_hull_meV_per_atom": 0, "band_gap_eV": 1.82, "band_gap_with_spin_orbit_eV": 1.4, "magnetic_order": "none"}, "run_times": {"this_property": ["HSE06 single point with band energies, 2 runs (4 atoms): 7 s (48 k-points, bands at 1 k-point) and 13 s (5×5×5 k-mesh, bands at 5 k-points) on 16 vCPUs (AMD EPYC).", "HSE06+SOC single point with band energies (4 atoms, 48 k-points, bands at 1 k-point): 29 s on 16 vCPUs (AMD EPYC).", "Together these used 13 vCPU-minutes."]}}